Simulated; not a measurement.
{"formula": "InGaN2", "space_group": "Pmc2_1", "property": "piezoelectric response", "method": {"name": "r²SCAN, from the Berry phases and stresses of strained cells, the Born charges and the vibrations at Γ, at 0 K", "program": "dft", "known_error": "In our tests of r²SCAN on three crystals like wurtzite, d₃₃ was 2 to 20% from the measured one, and a soft crystal's coefficients, or those whose electrons' and atoms' parts largely cancel, can be much further off."}, "notes": ["The coefficients are the independent ones of one domain, in Voigt's notation, with x along a and y in the plane of a and b. e is for a held strain, and d for a free crystal."], "values": {"largest_longitudinal_e_C_per_m2": 1.01, "largest_longitudinal_d_pC_per_N": 4.9, "largest_shear_d_pC_per_N": 7.2, "size_of_hydrostatic_d_pC_per_N": 0.1, "largest_longitudinal_g_mV_m_per_N": 41.9, "largest_thickness_coupling_k2_percent": 2.9, "largest_shear_thickness_coupling_k2_percent": 4.3, "largest_clamped_film_e31f_C_per_m2": 0.9, "largest_harvesting_figure_GPa": 7.2, "e_C_per_m2": {"e15": 0.39, "e24": 0.38, "e31": 0.46, "e32": 0.56, "e33": -1.01}, "d_pC_per_N": {"d15": 5.8, "d24": 5.3, "d31": 2.1, "d32": 2.9, "d33": -4.9}, "elastic_constants_GPa": {"C11": 274, "C12": 116, "C13": 92.8, "C22": 284, "C23": 103, "C33": 306, "C44": 72.0, "C55": 67.9, "C66": 71.1}}, "structure": {"cell": {"a": 3.344, "b": 5.855, "c": 5.452}, "sites": [["In", "2a", 0, 0.1736, 0], ["Ga", "2b", 0.5, 0.3394, 0.499], ["N", "2a", 0, 0.1838, 0.6014], ["N", "2b", 0.5, 0.3573, 0.1423]], "relaxed_in": "r²SCAN", "starting_structure": "an ordered model of a disordered alloy, made by putting other elements into a structure from the Materials Project or the Crystallography Open Database and relaxing it with the learned potential PET-OMat"}, "ground_state": {"method": "r²SCAN", "program": "dft", "energy_above_hull_meV_per_atom": 33, "magnetic_order": "none"}, "notes_on_the_results": {"notes": ["The longitudinal e is largest in size along c, at −1.01 C/m². Of that, +0.84 comes from the electrons with the atoms held, and −1.85 from the atoms' shifts, to which the vibration at 479 cm⁻¹ (87% N, by kinetic energy) gives −1.54.", "A plate's most nearly longitudinal thickness vibration has a coupling k² of up to 2.9%, with the plate's normal along c. Along it, the static permittivity with the cell held is 12.4, and the stiffness against stretching is 306 GPa. A shear thickness vibration's k² is up to 4.3%, with the normal along (x, y, z) = (0.00, 0.54, 0.84). Its motion is along (x, y, z) = (0.00, 0.88, −0.47), with an e of 0.66 C/m² in size and a stiffness at zero field of 90.9 GPa. The static permittivity along that normal is 12.0.", "In a film that its substrate holds in the plane, the transverse coefficient e₃₁,f, which is the charge on its faces for a stretch in the plane, is up to 0.90 C/m² in size, with the film's normal along c. With that normal, e₃₁,f is +0.90 C/m² for a stretch along (x, y, z) = (0.00, 1.00, 0.00), against +0.77 for one across that. Of the +0.90, −0.71 comes from the electrons with the atoms held, and +1.61 from the atoms' shifts, to which the vibration at 479 cm⁻¹ (87% N, by kinetic energy) gives +1.42. The harvesting figure e₃₁,f²/ε is up to 7.2 GPa, with the normal along c, where the film's relative permittivity is 12.8.", "In size, the largest longitudinal d is 4.9 pC/N, along c. The largest voltage coefficient g of a plate with electrodes on its faces, which is d over the free crystal's permittivity, both along its normal, is 41.9 mV m/N, along c. The largest shear coefficient of any cut is 7.2 pC/N in size, with the field along (x, y, z) = (0.00, 0.52, 0.86), and the shear in a plane that contains the field. The hydrostatic coefficient, which is the polarisation that an equal pressure on all sides gives, is 0.1 pC/N in size. For a field along the polar axis, in whichever sense gives the larger result, the least of the three principal strain coefficients is −2.9 pC/N.", "The remaining notes are on the crystal's structure and ground state.", "At its size, the gap in r²SCAN is typically 20 to 40% too narrow, by our tests, and can be under half the real one."]}, "run_times": {"this_property": ["r²SCAN DFPT Γ-point phonons, permittivity and Born charges with their ground state (8 atoms, 224 k-points, further k-points of its own for the field's response): 33 s on 16 vCPUs (AMD EPYC).", "r²SCAN single point with Berry-phase polarisation (8 atoms, 1,008 k-points): 68 s on 4 vCPUs (AMD EPYC).", "r²SCAN single point with Berry-phase polarisation, 6 runs (8 atoms, 1,008 k-points): 28 to 38 s each on 16 vCPUs, summing to 3.1 min.", "Together these used 64 vCPU-minutes."]}}